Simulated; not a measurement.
{"formula": "Mg2MoO4", "space_group": "P4_122", "property": "infrared spectrum", "method": {"name": "r²SCAN+U (U = 2.7 eV on Mo), from the harmonic vibrations at Γ and the Born charges, with those charges from Berry phases, and with the electronic permittivity in HSE06", "program": "dft", "known_error": "In our tests of r²SCAN on 200 measured infrared and Raman lines of 41 crystals, half of the frequencies were within 1.6% and nine in ten within 7%, soft ones worst, but no intensity was compared with a measurement; none of those tests was on a magnet."}, "notes": ["In our tests HSE06's electronic permittivity was 5% below the measured one in MnO, and 7 to 25% below PBEsol+U's in four oxides.", "By symmetry, the optical modes are 9A1 + 10B1 + 11B2, seen in Raman spectra alone; 11A2, seen in infrared spectra alone; and 20E, seen in both Raman and infrared spectra.", "Only a few kinds of bond are examined in naming a mode's motion, so it may also stretch others.", "The lines are at their harmonic, transverse frequencies. Stability away from Γ wasn't calculated. Intensities are areas, averaged over directions and for a mole of the formula as it's written. A relative one has the largest as 100, and is null where symmetry forbids the line. Brackets give the direction of the field that is absorbed. Only the main shares of the kinetic energy are given.", "The remaining notes are on the crystal's structure and ground state.", "The gap in r²SCAN+U may be too narrow, but a U on Mo or W can also open a gap in a crystal that is really a metal.", "r²SCAN+U can choose the wrong magnetic order, or give one to a crystal that really has none."], "caution": "Some of these results are doubtful; see the notes after them.", "structure": {"cell": {"a": 6.028, "c": 8.674}, "sites": [["Mg", "4a", 0, 0.2456, 0], ["Mg", "4c", 0.2453, 0.2453, 0.375], ["Mo", "4b", 0.5, 0.2466, 0], ["O", "8d", 0.0225, 0.2581, 0.7582], ["O", "8d", 0.2546, 0.4842, 0.9939]], "relaxed_in": "r²SCAN+U (U = 2.7 eV on Mo)", "starting_structure": "a calculated one from the Alexandria database"}, "values": {"infrared_active_lines": 31, "strongest_line_cm-1": 434, "its_intensity_km_per_mol": 994, "total_intensity_km_per_mol": 5261, "highest_polar_longitudinal_frequency_cm-1": 754, "lines": [{"frequency_cm-1": 123, "symmetry": "B1", "relative_intensity": null, "raman_active": true, "kinetic_energy": "Mo 78%"}, {"frequency_cm-1": 127, "symmetry": "A1", "relative_intensity": null, "raman_active": true, "kinetic_energy": "Mo 55%, Mg 23%, O 23%"}, {"frequency_cm-1": 127, "symmetry": "B2", "relative_intensity": null, "raman_active": true, "kinetic_energy": "Mo 59%, O 27%"}, {"frequency_cm-1": 130, "symmetry": "A2 (∥ c)", "relative_intensity": 0, "raman_active": false, "kinetic_energy": "Mo 64%, O 19%, Mg 17%"}, {"frequency_cm-1": 159, "symmetry": "E (⊥ c)", "relative_intensity": 0, "raman_active": true, "kinetic_energy": "Mo 73%, Mg 15%"}, {"frequency_cm-1": 176, "symmetry": "E (⊥ c)", "relative_intensity": 0, "raman_active": true, "kinetic_energy": "Mo 71%, O 18%"}, {"frequency_cm-1": 179, "symmetry": "B1", "relative_intensity": null, "raman_active": true, "kinetic_energy": "Mg 67%, O 33%"}, {"frequency_cm-1": 191, "symmetry": "B2", "relative_intensity": null, "raman_active": true, "kinetic_energy": "Mo 67%, O 20%"}, {"frequency_cm-1": 226, "symmetry": "A2 (∥ c)", "relative_intensity": 0, "raman_active": false, "kinetic_energy": "Mg 44%, O 32%, Mo 23%"}, {"frequency_cm-1": 229, "symmetry": "E (⊥ c)", "relative_intensity": 1, "raman_active": true, "kinetic_energy": "Mg 56%, O 22%, Mo 21%"}, {"frequency_cm-1": 240, "symmetry": "A2 (∥ c)", "relative_intensity": 0, "raman_active": false, "kinetic_energy": "Mg 54%, O 45%"}, {"frequency_cm-1": 249, "symmetry": "B2", "relative_intensity": null, "raman_active": true, "kinetic_energy": "Mg 51%, O 47%"}, {"frequency_cm-1": 252, "symmetry": "E (⊥ c)", "relative_intensity": 4, "raman_active": true, "kinetic_energy": "Mg 66%, O 28%"}, {"frequency_cm-1": 264, "symmetry": "A1", "relative_intensity": null, "raman_active": true, "kinetic_energy": "Mg 56%, Mo 31%"}, {"frequency_cm-1": 265, "symmetry": "A2 (∥ c)", "relative_intensity": 1, "raman_active": false, "kinetic_energy": "O 48%, Mg 42%"}, {"frequency_cm-1": 268, "symmetry": "E (⊥ c)", "relative_intensity": 0, "raman_active": true, "kinetic_energy": "O 49%, Mg 47%"}, {"frequency_cm-1": 269, "symmetry": "B1", "relative_intensity": null, "raman_active": true, "kinetic_energy": "Mg 60%, O 40%"}, {"frequency_cm-1": 286, "symmetry": "E (⊥ c)", "relative_intensity": 3, "raman_active": true, "kinetic_energy": "Mg 60%, O 38%"}, {"frequency_cm-1": 290, "symmetry": "B2", "relative_intensity": null, "raman_active": true, "kinetic_energy": "Mg 56%, Mo 24%, O 20%"}, {"frequency_cm-1": 337, "symmetry": "A2 (∥ c)", "relative_intensity": 10, "raman_active": false, "kinetic_energy": "Mg 50%, O 48%", "motion": "stretches Mg–O"}, {"frequency_cm-1": 341, "symmetry": "E (⊥ c)", "relative_intensity": 5, "raman_active": true, "kinetic_energy": "O 69%, Mg 28%"}, {"frequency_cm-1": 342, "symmetry": "A1", "relative_intensity": null, "raman_active": true, "kinetic_energy": "O 87%"}, {"frequency_cm-1": 345, "symmetry": "B2", "relative_intensity": null, "raman_active": true, "kinetic_energy": "O 58%, Mg 29%", "motion": "stretches Mg–O"}, {"frequency_cm-1": 348, "symmetry": "E (⊥ c)", "relative_intensity": 83, "raman_active": true, "kinetic_energy": "O 69%, Mo 18%"}, {"frequency_cm-1": 355, "symmetry": "B1", "relative_intensity": null, "raman_active": true, "kinetic_energy": "Mg 70%, O 27%"}, {"frequency_cm-1": 365, "symmetry": "B2", "relative_intensity": null, "raman_active": true, "kinetic_energy": "O 58%, Mg 36%", "motion": "stretches Mg–O"}, {"frequency_cm-1": 366, "symmetry": "E (⊥ c)", "relative_intensity": 11, "raman_active": true, "kinetic_energy": "Mg 55%, O 41%", "motion": "stretches Mg–O"}, {"frequency_cm-1": 375, "symmetry": "A1", "relative_intensity": null, "raman_active": true, "kinetic_energy": "Mg 75%, O 21%"}, {"frequency_cm-1": 384, "symmetry": "E (⊥ c)", "relative_intensity": 7, "raman_active": true, "kinetic_energy": "O 59%, Mg 39%", "motion": "stretches Mg–O"}, {"frequency_cm-1": 386, "symmetry": "A2 (∥ c)", "relative_intensity": 0, "raman_active": false, "kinetic_energy": "O 58%, Mg 35%", "motion": "stretches Mg–O"}, {"frequency_cm-1": 396, "symmetry": "B1", "relative_intensity": null, "raman_active": true, "kinetic_energy": "O 66%, Mg 34%", "motion": "stretches Mg–O"}, {"frequency_cm-1": 411, "symmetry": "A2 (∥ c)", "relative_intensity": 0, "raman_active": false, "kinetic_energy": "Mg 59%, O 39%", "motion": "stretches Mg–O"}, {"frequency_cm-1": 411, "symmetry": "E (⊥ c)", "relative_intensity": 36, "raman_active": true, "kinetic_energy": "Mg 51%, O 42%"}, {"frequency_cm-1": 423, "symmetry": "E (⊥ c)", "relative_intensity": 94, "raman_active": true, "kinetic_energy": "Mg 51%, O 49%", "motion": "stretches Mg–O"}, {"frequency_cm-1": 425, "symmetry": "A1", "relative_intensity": null, "raman_active": true, "kinetic_energy": "O 86%", "motion": "stretches Mg–O"}, {"frequency_cm-1": 434, "symmetry": "A2 (∥ c)", "relative_intensity": 100, "raman_active": false, "kinetic_energy": "O 59%, Mg 23%, Mo 18%", "motion": "stretches Mo–O and Mg–O"}, {"frequency_cm-1": 438, "symmetry": "E (⊥ c)", "relative_intensity": 7, "raman_active": true, "kinetic_energy": "O 91%", "motion": "stretches Mo–O"}, {"frequency_cm-1": 442, "symmetry": "A2 (∥ c)", "relative_intensity": 0, "raman_active": false, "kinetic_energy": "O 54%, Mg 33%"}, {"frequency_cm-1": 442, "symmetry": "B2", "relative_intensity": null, "raman_active": true, "kinetic_energy": "O 60%, Mg 40%", "motion": "stretches Mg–O"}, {"frequency_cm-1": 455, "symmetry": "B1", "relative_intensity": null, "raman_active": true, "kinetic_energy": "O 78%"}, {"frequency_cm-1": 456, "symmetry": "E (⊥ c)", "relative_intensity": 0, "raman_active": true, "kinetic_energy": "O 74%, Mg 20%", "motion": "stretches Mg–O"}, {"frequency_cm-1": 459, "symmetry": "B2", "relative_intensity": null, "raman_active": true, "kinetic_energy": "O 73%, Mg 21%"}, {"frequency_cm-1": 473, "symmetry": "B1", "relative_intensity": null, "raman_active": true, "kinetic_energy": "O 80%, Mg 20%", "motion": "stretches Mg–O"}, {"frequency_cm-1": 475, "symmetry": "B2", "relative_intensity": null, "raman_active": true, "kinetic_energy": "O 61%, Mg 24%"}, {"frequency_cm-1": 476, "symmetry": "A1", "relative_intensity": null, "raman_active": true, "kinetic_energy": "O 97%", "motion": "stretches Mo–O"}, {"frequency_cm-1": 514, "symmetry": "E (⊥ c)", "relative_intensity": 13, "raman_active": true, "kinetic_energy": "O 83%", "motion": "stretches Mg–O"}, {"frequency_cm-1": 534, "symmetry": "A1", "relative_intensity": null, "raman_active": true, "kinetic_energy": "O 85%", "motion": "stretches Mg–O"}, {"frequency_cm-1": 536, "symmetry": "B1", "relative_intensity": null, "raman_active": true, "kinetic_energy": "O 78%, Mg 16%", "motion": "stretches Mg–O"}, {"frequency_cm-1": 547, "symmetry": "B2", "relative_intensity": null, "raman_active": true, "kinetic_energy": "O 86%", "motion": "stretches Mg–O and Mo–O"}, {"frequency_cm-1": 551, "symmetry": "E (⊥ c)", "relative_intensity": 1, "raman_active": true, "kinetic_energy": "O 86%", "motion": "stretches Mg–O"}, {"frequency_cm-1": 559, "symmetry": "A2 (∥ c)", "relative_intensity": 4, "raman_active": false, "kinetic_energy": "O 87%", "motion": "stretches Mg–O and Mo–O"}, {"frequency_cm-1": 566, "symmetry": "E (⊥ c)", "relative_intensity": 70, "raman_active": true, "kinetic_energy": "O 79%", "motion": "stretches Mo–O and Mg–O"}, {"frequency_cm-1": 573, "symmetry": "B1", "relative_intensity": null, "raman_active": true, "kinetic_energy": "O 89%", "motion": "stretches Mo–O and Mg–O"}, {"frequency_cm-1": 578, "symmetry": "E (⊥ c)", "relative_intensity": 34, "raman_active": true, "kinetic_energy": "O 81%", "motion": "stretches Mo–O and Mg–O"}, {"frequency_cm-1": 591, "symmetry": "A1", "relative_intensity": null, "raman_active": true, "kinetic_energy": "O 91%", "motion": "stretches Mo–O and Mg–O"}, {"frequency_cm-1": 602, "symmetry": "A2 (∥ c)", "relative_intensity": 21, "raman_active": false, "kinetic_energy": "O 80%", "motion": "stretches Mg–O and Mo–O"}, {"frequency_cm-1": 608, "symmetry": "B2", "relative_intensity": null, "raman_active": true, "kinetic_energy": "O 89%", "motion": "stretches Mg–O and Mo–O"}, {"frequency_cm-1": 633, "symmetry": "E (⊥ c)", "relative_intensity": 15, "raman_active": true, "kinetic_energy": "O 85%", "motion": "stretches Mg–O and Mo–O"}, {"frequency_cm-1": 658, "symmetry": "B1", "relative_intensity": null, "raman_active": true, "kinetic_energy": "O 97%", "motion": "stretches Mo–O"}, {"frequency_cm-1": 685, "symmetry": "E (⊥ c)", "relative_intensity": 4, "raman_active": true, "kinetic_energy": "O 95%", "motion": "stretches Mo–O"}, {"frequency_cm-1": 700, "symmetry": "A1", "relative_intensity": null, "raman_active": true, "kinetic_energy": "O 97%", "motion": "stretches Mo–O"}]}, "ground_state": {"method": "r²SCAN+U", "program": "dft", "energy_above_hull_meV_per_atom": 30, "magnetic_order": "antiferromagnetic"}, "notes_on_the_results": {"notes": ["The second strongest line, at 423 cm⁻¹, is 94% as strong as the strongest, so a small error could make them change places.", "The Born charges, as means over directions and each element's atoms, are 2.11 for Mg, 4.19 for Mo and −2.10 for O. A line's dipole needn't follow from the mean Born charges, since their principal values run from 1.28 to 2.91 for Mg, from 2.94 to 5.30 for Mo and from −3.17 to −1.39 for O.", "The remaining notes are on the crystal's structure and ground state.", "A U works against bonds between atoms of Mo or W, and favours moments in their place: in our tests with r²SCAN, it removed the pairs of MoO₂'s measured structure, and took the real La₂Mo₂O₇ from 9 to 67 meV per atom above the hull. Here such atoms have moments and lie near enough to bond, so those moments, the structure and any gap may be false, and the crystal may seem more stable than it is."]}, "run_times": {"this_property": ["r²SCAN+U finite-difference Γ-point phonons with their ground state (56 atoms, 36 k-points, spin-polarised): 2.4 h on 16 vCPUs (AMD EPYC).", "r²SCAN+U single point with Berry-phase polarisation, 24 runs (56 atoms, 4×4×4 k-mesh, spin-polarised): 5.3 to 15 min each on 16 vCPUs (AMD EPYC), summing to 4.3 h.", "HSE06 single point (56 atoms, 8 k-points, spin-polarised): 9.4 min on 16 vCPUs (AMD EPYC).", "HSE06 DFPT permittivity and Born charges with their ground state (56 atoms, 8 k-points, spin-polarised): 67 min on 32 vCPUs (AMD EPYC).", "Together these used 144 vCPU-hours."]}}